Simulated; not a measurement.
{"formula": "YAg4Zn2", "space_group": "I4/mmm", "property": "electric field gradients and quadrupole couplings", "method": {"name": "r²SCAN", "program": "dft", "known_error": "In our tests on 74 crystals, 83 quadrupole couplings of various elements lay typically 10% from the measured ones, and within 25% four times in five, though small ones can be far off."}, "caution": "Some of these results are doubtful; see the notes after them.", "values": {"sites": null}, "structure": {"cell": {"a": 6.945, "c": 5.246}, "sites": [["Y", "2a", 0, 0, 0], ["Ag", "8h", 0.3032, 0.3032, 0], ["Zn", "4d", 0, 0.5, 0.25]], "relaxed_in": "r²SCAN", "starting_structure": "a calculated one from the Alexandria database"}, "ground_state": {"method": "r²SCAN", "program": "dft", "energy_above_hull_meV_per_atom": 46, "magnetic_order": "none"}, "notes_on_the_results": {"notes": ["The gradients are for atoms at rest. Vzz is the tensor's principal value of largest size, in 10²¹ V/m², and η its asymmetry. C_Q is the size of eQVzz/h, for ⁶⁷Zn, which has spin 5/2 and Q = +122 mb (Stone, IAEA, INDC(NDS)-0833, 2021). None is given as a value, since a gradient at Zn didn't settle.", "The gradient at Zn didn't settle, since its Vzz of about +0.36 changes by 0.16 on a coarser mesh of k-points.", "Vzz at other sites: Y −1.47, Ag +4.67.", "At another element's site that isn't called unsure, a coarser mesh of k-points may change the gradient by up to a quarter, or by 0.04 × 10²¹ V/m² where it is small."]}, "run_times": {"this_property": ["r²SCAN single point with electric field gradients (7 atoms, 16×16×16 k-mesh): 18 s on 16 vCPUs (AMD EPYC).", "r²SCAN single point with electric field gradients (7 atoms, 1,536 k-points): 19 s on 4 vCPUs (AMD EPYC).", "Together these used 6.1 vCPU-minutes."]}}